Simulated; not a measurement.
{"material": "amorphous SiO₂/largely crystalline HfO₂ with an oxide layer of 50% C and 50% Y", "family": "dipole layers between amorphous silica and largely crystalline hafnia", "design": {"dopant": "Y", "codopant": "C", "share": 50}, "added_cations_1e14_per_cm2": {"C": 3.63, "Y": 3.63}, "method": "Learned potentials made this structure. NEP89 quenched the two films, and PET-MAD relaxed them, and then, with every mass set to 25 u, melted the middle of the stack at 5000 K, held it at 3200 K for 4.5 ps, cooled it to 1400 K in 9 ps and then to 100 K, and relaxed it. r²SCAN at 500 eV (PAW, Γ point, dipole correction) then relaxed it for up to 12 steps, towards 0.12 eV/Å. Atoms tagged 0 stayed where the potentials put them, and those tagged 2 moved as one body. The undoped stacks' and crystalline oxides' values were calculated beforehand in the DFT code, with the same PAW files. A threshold shift is the vacuum step of a blank, which is the same stack with a layer of HfO₂, less this stack's. In trials with C alone, no chain of bonds joined the silica to the hafnia in 12 of 16 cells. The shift of such a cell is that of two separate faces with the oxide between them, and not of a bonded gate stack. About half of the carbon was free CO₂.", "check_against_measurements": "This method missed its check: for six elements, differences between mean shifts were 0.32 V off, where 0.25 was allowed and predicting no change gives 0.44. That supports a large change's direction, and not its size. The other quantities are unchecked. No measured shift was compared for C. Measured with Y alone, in other stacks: −0.14 V for 0.1 nm of its oxide, and −0.22 V for 0.7 nm (Zheng et al., IEEE Transactions on Electron Devices, 2022).", "limits": "There is no silicon channel, gate metal or fixed charge, and the layer was put at the interface by hand. The potentials have no explicit long-range electrostatics. PET-MAD's energies favour large dipoles more than r²SCAN's do, so it probably exaggerates differences between layers. The slab's free faces can set its gap. The melt's height is fixed by an assumed volume for each oxide, which the added thickness mostly repeats.", "note": "This is one small glass. Its step scatters from glass to glass by 0.6 to 1.2 V, depending on the layer, so only the mean of many is a prediction. A state's shares are as the DFT code divides it among the atoms, and another division would give other shares.", "zero_of_the_shifts": "The blank only adds HfO₂ to HfO₂, which should shift nothing, yet its vacuum step lies 0.26 ± 0.05 V from that of the stack with no layer, for an unknown cause. So the zero of these shifts is unsure by about that much, and those from the blank were mostly more negative than the measured ones.", "threshold_shift_of_all_cells_V": {"mean": -0.481, "standard_error": 0.088, "cells": 124, "mean_from_the_stack_with_no_layer": -0.215}, "r2SCAN": {"vacuum_step_hafnia_less_silica_eV": -2.138, "slab_gap_eV": 4.043, "highest_filled_state_shares": {"Si": 0.03, "O": 0.95, "Hf": 0.0, "Y": 0.01, "C": 0.0}, "lowest_empty_state_shares": {"Si": 0.0, "O": 0.4, "Hf": 0.6, "Y": 0.0, "C": 0.0}, "threshold_shift_V": 0.522, "largest_force_left_eV_per_angstrom": 0.471, "dopants": {"C": {"effective_coordination_number": 2.24, "oxygen_bond_angstrom": 1.189, "share_of_its_oxygens_on_Si": 0.0, "share_of_its_oxygens_on_Hf": 0.11}, "Y": {"effective_coordination_number": 4.94, "oxygen_bond_angstrom": 2.239, "share_of_its_oxygens_on_Si": 0.3, "share_of_its_oxygens_on_Hf": 0.55}}, "Si_O_Si_bridges": 45, "oxygens_on_one_Si": 6, "O_O_bonds": 0}, "structure_from_the_learned_potentials": {"cell_angstrom": [10.5, 10.5, 30.0], "elements": "Si O Si O O O O O O Si O O O O Si Si O Si O Si O O O O Si O Si Si O O Si O O Si Si Si O O O Si O Si O O O Si Si Si Si O O O O O O O O O O O Si Si O O Si O O Si O O O O Hf O O O O O O O O O O O Hf Hf Hf O Hf O O O O O Hf Hf O O Hf O Hf O O O Hf O O O O Hf Hf O O Hf O O O O Hf Hf O O Hf Hf O O Hf O O Hf O O O Hf Hf O O O Hf O Hf O Hf O O O O O Y Y O C C O Y O O O C O O Y O O O C", "tags": "1110101011001010111000011000011000001001101011011110011011100010000111001111212221121112122211122121222212112221222121112112111221111221122122221111111111111111111111", "positions_angstrom": [[5.204, 9.505, 11.653], [10.176, 0.715, 10.272], [2.4, 8.966, 11.604], [9.895, 1.526, 6.313], [5.739, 2.839, 12.666], [2.95, 8.216, 5.591], [3.843, 8.915, 12.388], [3.954, 6.67, 9.016], [8.506, 1.52, 12.16], [8.916, 0.309, 11.245], [7.539, 0.433, 5.545], [5.524, 9.154, 5.516], [1.467, 7.632, 11.845], [8.316, 4.594, 7.957], [7.833, 8.493, 12.715], [4.426, 3.384, 8.839], [3.334, 1.906, 12.64], [7.17, 4.85, 9.051], [1.566, 2.195, 10.836], [0.412, 2.685, 6.856], [1.203, 8.597, 7.502], [1.874, 0.763, 8.481], [1.94, 2.366, 6.44], [7.418, 6.446, 9.397], [8.177, 6.089, 10.829], [10.326, 4.081, 6.291], [7.068, 9.426, 5.986], [8.041, 10.284, 8.586], [0.317, 2.795, 8.485], [5.345, 8.643, 10.267], [1.798, 1.482, 12.313], [9.375, 7.399, 7.537], [2.1, 6.208, 7.085], [9.219, 7.242, 5.919], [4.06, 9.236, 6.246], [2.875, 1.327, 7.291], [0.913, 1.913, 13.586], [3.12, 4.274, 8.511], [8.546, 5.795, 5.594], [8.734, 6.4, 14.597], [6.416, 9.268, 12.697], [1.636, 7.568, 6.313], [7.578, 7.155, 11.85], [5.764, 4.244, 8.486], [7.64, 4.494, 10.661], [4.692, 2.094, 11.754], [8.265, 1.59, 6.422], [4.121, 8.28, 9.263], [0.595, 6.906, 10.665], [4.475, 2.949, 10.383], [7.766, 10.283, 10.16], [0.289, 7.352, 5.386], [3.415, 0.221, 6.247], [9.789, 6.034, 11.09], [2.797, 8.889, 10.012], [9.588, 9.929, 8.25], [8.489, 6.423, 16.248], [5.084, 0.566, 11.305], [9.041, 9.434, 12.185], [7.849, 1.303, 8.0], [10.303, 8.498, 8.3], [2.657, 5.803, 8.56], [1.505, 5.998, 9.689], [7.112, 9.356, 7.618], [8.732, 4.411, 6.413], [4.313, 8.902, 7.797], [8.168, 8.371, 5.385], [0.831, 1.594, 9.512], [1.696, 10.344, 12.056], [10.452, 8.138, 9.841], [4.19, 2.051, 7.936], [7.878, 3.098, 5.92], [5.778, 2.217, 20.465], [7.154, 9.588, 17.367], [2.296, 5.873, 18.784], [1.103, 8.307, 20.247], [0.815, 4.279, 24.614], [0.793, 5.775, 20.933], [4.316, 4.279, 24.614], [0.816, 9.528, 24.615], [9.568, 1.87, 22.605], [4.361, 0.509, 20.967], [6.592, 6.526, 18.496], [7.816, 9.527, 24.614], [9.723, 1.945, 20.488], [0.278, 6.31, 16.531], [5.984, 7.097, 20.356], [4.317, 9.528, 24.614], [2.622, 1.521, 20.457], [6.067, 9.845, 22.795], [6.064, 1.872, 22.605], [9.567, 9.845, 22.794], [1.116, 8.156, 17.45], [4.2, 5.797, 12.909], [2.981, 7.357, 17.404], [2.565, 8.377, 24.185], [4.313, 7.088, 24.552], [3.905, 7.934, 19.388], [9.567, 3.128, 24.187], [7.866, 0.997, 20.911], [4.317, 5.713, 23.084], [7.818, 4.278, 24.615], [7.819, 7.086, 24.555], [4.318, 1.838, 24.562], [9.815, 7.32, 20.411], [2.566, 4.597, 22.796], [4.369, 6.01, 21.017], [9.273, 8.879, 19.326], [9.567, 4.592, 22.792], [6.067, 3.128, 24.188], [9.567, 8.377, 24.186], [6.653, 3.89, 19.922], [0.816, 7.086, 24.559], [4.318, 0.466, 23.089], [2.56, 7.123, 22.601], [0.578, 0.41, 16.804], [0.817, 1.837, 24.56], [0.738, 0.636, 20.999], [2.568, 6.94, 20.517], [7.759, 10.264, 19.096], [2.568, 1.875, 22.607], [3.974, 2.908, 20.063], [0.706, 4.563, 19.092], [2.566, 3.13, 24.189], [2.216, 6.271, 16.014], [6.369, 8.994, 20.009], [0.618, 9.949, 18.475], [6.068, 4.595, 22.797], [6.067, 7.121, 22.603], [7.883, 4.94, 18.873], [7.88, 6.281, 20.784], [3.588, 3.439, 16.642], [1.162, 2.775, 19.738], [7.818, 0.463, 23.087], [0.816, 5.715, 23.085], [9.51, 0.865, 18.84], [3.074, 1.113, 15.518], [7.816, 1.836, 24.557], [0.818, 0.465, 23.088], [9.371, 3.827, 19.822], [7.819, 5.712, 23.085], [9.57, 7.12, 22.603], [6.066, 8.378, 24.185], [2.568, 9.849, 22.797], [8.104, 5.225, 13.75], [8.083, 7.913, 14.238], [5.183, 0.558, 14.737], [10.356, 6.433, 14.619], [4.65, 9.919, 18.738], [6.641, 7.781, 16.545], [7.962, 3.703, 17.271], [7.866, 3.21, 16.078], [4.128, 0.854, 15.092], [6.781, 3.173, 15.46], [7.687, 3.139, 13.252], [4.497, 8.534, 16.9], [6.113, 1.08, 18.878], [0.508, 4.335, 17.086], [4.116, 4.44, 16.829], [9.791, 6.146, 18.705], [8.941, 2.758, 15.479], [0.597, 2.172, 15.689], [2.507, 0.162, 18.913], [4.65, 5.454, 17.033], [5.359, 6.893, 14.584], [4.773, 6.351, 13.733]]}, "structure_after_r2SCAN": {"cell_angstrom": [10.5, 10.5, 30.0], "elements": "Si O Si O O O O O O Si O O O O Si Si O Si O Si O O O O Si O Si Si O O Si O O Si Si Si O O O Si O Si O O O Si Si Si Si O O O O O O O O O O O Si Si O O Si O O Si O O O O Hf O O O O O O O O O O O Hf Hf Hf O Hf O O O O O Hf Hf O O Hf O Hf O O O Hf O O O O Hf Hf O O Hf O O O O Hf Hf O O Hf Hf O O Hf O O Hf O O O Hf Hf O O O Hf O Hf O Hf O O O O O Y Y O C C O Y O O O C O O Y O O O C", "tags": "1110101011001010111000011000011000001001101011011110011011100010000111001111212221121112122211122121222212112221222121112112111221111221122122221111111111111111111111", "positions_angstrom": [[5.234, 9.501, 11.651], [10.225, 0.702, 10.254], [2.433, 8.956, 11.584], [9.895, 1.526, 6.313], [5.745, 2.847, 12.649], [2.95, 8.216, 5.591], [3.869, 8.932, 12.385], [3.954, 6.67, 9.016], [8.518, 1.538, 12.054], [8.962, 0.304, 11.201], [7.539, 0.433, 5.545], [5.524, 9.154, 5.516], [1.494, 7.631, 11.828], [8.316, 4.594, 7.957], [7.874, 8.526, 12.656], [4.426, 3.384, 8.839], [3.365, 1.867, 12.599], [7.166, 4.85, 9.039], [1.621, 2.21, 10.773], [0.412, 2.685, 6.856], [1.203, 8.597, 7.502], [1.874, 0.763, 8.481], [1.94, 2.366, 6.44], [7.409, 6.436, 9.38], [8.19, 6.097, 10.81], [10.326, 4.081, 6.291], [7.068, 9.426, 5.986], [8.041, 10.284, 8.586], [0.317, 2.795, 8.485], [5.369, 8.632, 10.269], [1.839, 1.468, 12.218], [9.375, 7.399, 7.537], [2.1, 6.208, 7.085], [9.219, 7.242, 5.919], [4.06, 9.236, 6.246], [2.875, 1.327, 7.291], [0.894, 1.916, 13.425], [3.12, 4.274, 8.511], [8.546, 5.795, 5.594], [9.057, 6.35, 14.29], [6.444, 9.275, 12.721], [1.636, 7.568, 6.313], [7.584, 7.25, 11.729], [5.764, 4.244, 8.486], [7.641, 4.495, 10.658], [4.723, 2.08, 11.727], [8.265, 1.59, 6.422], [4.146, 8.271, 9.258], [0.614, 6.914, 10.649], [4.489, 2.942, 10.374], [7.791, 10.254, 10.16], [0.289, 7.352, 5.386], [3.415, 0.221, 6.247], [9.8, 6.046, 11.042], [2.828, 8.887, 10.0], [9.588, 9.929, 8.25], [8.853, 6.167, 15.921], [5.144, 0.561, 11.284], [9.093, 9.472, 12.188], [7.849, 1.303, 8.0], [10.303, 8.498, 8.3], [2.657, 5.803, 8.56], [1.508, 5.989, 9.683], [7.112, 9.356, 7.618], [8.732, 4.411, 6.413], [4.313, 8.902, 7.797], [8.168, 8.371, 5.385], [0.849, 1.601, 9.485], [1.721, 10.337, 11.995], [10.473, 8.155, 9.841], [4.19, 2.051, 7.936], [7.878, 3.098, 5.92], [6.256, 2.026, 20.049], [7.408, 9.303, 17.065], [2.791, 5.653, 18.362], [1.596, 8.119, 19.838], [1.33, 4.116, 24.189], [1.298, 5.595, 20.506], [4.831, 4.116, 24.189], [1.331, 9.365, 24.19], [10.083, 1.706, 22.18], [4.855, 0.329, 20.541], [7.064, 6.334, 18.137], [8.331, 9.364, 24.189], [10.221, 1.759, 20.062], [0.661, 6.165, 16.141], [6.481, 6.95, 19.965], [4.832, 9.364, 24.189], [3.127, 1.309, 19.995], [6.582, 9.682, 22.37], [6.58, 1.709, 22.18], [10.082, 9.681, 22.369], [1.545, 7.933, 17.064], [4.348, 5.873, 12.216], [3.406, 7.121, 16.947], [3.08, 8.214, 23.76], [4.828, 6.924, 24.127], [4.376, 7.764, 18.922], [10.082, 2.965, 23.762], [8.375, 0.775, 20.503], [4.832, 5.549, 22.659], [8.333, 4.115, 24.19], [8.334, 6.923, 24.13], [4.833, 1.675, 24.136], [10.321, 7.143, 20.0], [3.081, 4.434, 22.371], [4.868, 5.857, 20.599], [9.753, 8.696, 18.906], [10.082, 4.429, 22.367], [6.582, 2.964, 23.763], [10.082, 8.214, 23.761], [7.168, 3.699, 19.584], [1.331, 6.923, 24.134], [4.833, 0.302, 22.664], [3.076, 6.96, 22.176], [0.886, 0.109, 16.397], [1.332, 1.674, 24.135], [1.243, 0.449, 20.561], [3.077, 6.758, 20.073], [8.218, 10.073, 18.694], [3.083, 1.712, 22.181], [4.465, 2.726, 19.656], [1.192, 4.367, 18.671], [3.081, 2.966, 23.764], [2.571, 6.033, 15.601], [6.839, 8.84, 19.653], [1.075, 9.745, 18.081], [6.583, 4.432, 22.371], [6.582, 6.957, 22.178], [8.366, 4.778, 18.532], [8.388, 6.113, 20.395], [4.402, 3.215, 16.679], [1.649, 2.567, 19.276], [8.333, 0.299, 22.662], [1.331, 5.551, 22.66], [9.963, 0.701, 18.418], [3.003, 1.451, 15.327], [8.331, 1.673, 24.132], [1.333, 0.302, 22.663], [9.88, 3.648, 19.434], [8.334, 5.548, 22.66], [10.085, 6.957, 22.178], [6.581, 8.214, 23.759], [3.082, 9.686, 22.372], [8.426, 5.279, 13.328], [8.239, 7.839, 14.124], [5.157, 0.712, 14.886], [10.663, 6.491, 14.269], [5.172, 9.715, 18.195], [6.961, 7.51, 16.14], [8.304, 3.464, 17.005], [8.039, 3.22, 15.765], [4.08, 1.096, 15.061], [6.959, 3.544, 15.235], [7.749, 3.244, 12.956], [4.877, 8.318, 16.408], [6.614, 0.912, 18.458], [0.847, 4.129, 16.686], [4.789, 4.291, 16.66], [10.28, 5.975, 18.301], [8.954, 2.629, 15.05], [0.596, 2.012, 15.482], [3.0, -0.019, 18.43], [5.133, 5.416, 16.672], [5.539, 6.47, 14.112], [4.934, 6.177, 13.156]]}, "run_times": ["melt and quench of 2 cells with the learned potential PET-MAD, 64 runs (166 atoms): 2,106 to 6,745 s each on 4 vCPUs (AMD EPYC, Intel Xeon).", "r²SCAN relaxation, 125 runs (166 atoms): 161 to 999 s each on 16 vCPUs (AMD EPYC, Intel Xeon).", "HSE06 single point, 4 runs (166 atoms): 435 to 1,223 s each on 16 vCPUs (AMD EPYC, Intel Xeon)."]}